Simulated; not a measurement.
{"formula": "NiPd2Sb6", "space_group": "P-31m", "property": "relaxed structure and formation energy", "method": {"name": "r²SCAN", "program": "dft", "known_error": "On compounds other than oxides and halides in our tests, it missed measured formation enthalpies by 0.06 eV per atom and volumes by 1.6% on average. Its competing phases and elements may have used any of our builds. Put on one zero, their energies agreed within 0.13 meV per atom in nine of ten, but about one magnetic run in fifty ended in another state."}, "notes": ["A learned potential took the relaxation's first steps, and DFT finished it. No distortion of lower symmetry was looked for, except any that an order of spins or orbitals brings, so the crystal may be unstable against one.", "The values with spin–orbit coupling rest on a further run, with no atom moved. All the others leave it out.", "The hull is built from a list of measured and predicted phases of these elements, in the same method. Most of those were relaxed by a learned potential and then loosely by DFT, which in a few left the potential's cell as it was.", "In our tests the cohesive energies of 22 transition metals missed by 0.4 eV per atom on average, and a compound carries its elements' errors in proportion.", "The states at the Fermi level are averaged over about 0.1 eV.", "Our list of phases has no other structure of this formula, so none was compared."], "values": {"formation_energy_eV_per_atom": -0.221, "energy_above_hull_meV_per_atom": 73, "cohesive_energy_eV_per_atom": 3.35, "band_gap_eV": 0.0, "states_at_fermi_level_per_eV_per_atom": 0.37, "unenhanced_sommerfeld_coefficient_mJ_per_K2_per_mol_of_atoms": 0.87, "density_g_per_cm3": 7.98, "volume_Å3_per_atom": 23.17, "magnetic_order": "none", "formation_energy_with_spin_orbit_eV_per_atom": -0.218, "band_gap_with_spin_orbit_eV": 0.0, "states_at_fermi_level_with_spin_orbit_per_eV_per_atom": 0.36, "dimensions_of_bonding": 3, "is_polar": false, "nearest_neighbours_Å": {"Ni–Sb": 2.6, "Pd–Sb": 2.68}, "neighbours": {"Ni": "6 Sb at 2.60 Å [octahedron, angles 77 to 103°]", "Pd": "6 Sb at 2.68 Å [octahedron, angles 88 to 94°]", "Sb": "1 Ni at 2.60 Å, 2 Pd at 2.68 Å and 1 Sb at 2.99 Å"}, "shortest_distances_of_other_pairs_Å": {"Pd–Pd": 3.86}, "lowest_mixture_of_other_formulas": [{"formula": "PdSb2", "space_group": "Pa-3", "share_of_atoms": 0.667, "formation_energy_eV_per_atom": -0.344, "structure_is_from": "the Materials Project"}, {"formula": "NiSb2", "space_group": "Pnnm", "share_of_atoms": 0.333, "formation_energy_eV_per_atom": -0.193, "structure_is_from": "the Materials Project"}], "energy_above_that_mixture_meV_per_atom": 73}, "structure": {"cell": {"a": 6.684, "c": 5.39}, "sites": [["Ni", "1a", 0, 0, 0], ["Pd", "2d", "1/3", "2/3", 0.5], ["Sb", "6k", 0.3517, 0, 0.2079]], "relaxed_in": "r²SCAN", "before_relaxation": {"source": "a calculated one from the Alexandria database", "space_group": "P-31m", "cell": {"a": 6.718, "c": 5.462}, "sites": [["Ni", "1a", 0, 0, 0], ["Pd", "2d", "1/3", "2/3", 0.5], ["Sb", "6k", 0.3522, 0, 0.2071]]}}, "notes_on_the_results": {"notes": ["The formation energy is relative to ferromagnetic fcc Ni, fcc Pd (ferromagnetic in r²SCAN, unlike the real metal; the moments lower that metal by about 10 meV per Pd atom) and rhombohedral Sb.", "No lower state came from starting with parallel or opposed spins."]}, "run_times": {"relaxation_and_ground_state": ["The learned potential PET-OMat, first guess at the structure, which DFT may not use (9 atoms): 10 s on 4 vCPUs (AMD EPYC).", "r²SCAN single point, 7 runs (9 atoms): from 6 s (162 k-points, light settings) to 12 s (576 k-points) on 4 vCPUs, summing to 64 s.", "r²SCAN single point, 3 runs (18 atoms, spin-polarised, light settings): from 13 s (81 k-points) to 50 s (96 k-points) on 16 vCPUs (Intel Xeon), summing to 1.7 min.", "r²SCAN relaxation, 2 runs (9 atoms): 21 s (252 k-points, 5 steps) and 35 s (576 k-points, 7 steps) on 16 vCPUs (Intel Xeon).", "r²SCAN single point with band energies (9 atoms, 288 k-points, bands at 138 k-points): 25 s on 16 vCPUs (Intel Xeon).", "r²SCAN single point with density of states (9 atoms, 96 k-points, 768-point k-mesh for the density of states): 12 s on 4 vCPUs (AMD EPYC).", "r²SCAN+SOC single point with density of states (9 atoms, 96 k-points, 768-point k-mesh for the density of states): 26 s on 16 vCPUs (Intel Xeon).", "Together these used 62 vCPU-minutes."]}}